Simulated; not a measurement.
{"formula": "TmCrTeO6", "space_group": "P-31c", "property": "lattice thermal conductivity", "of": {"temperature_K": 600}, "method": {"name": "the phonons' Boltzmann equation with three-phonon, four-phonon and isotope scattering but none by spins, and wave-like tunnelling between branches, on forces from r²SCAN+U", "program": "Our DFT code, phono3py 4.13 and FourPhonon 1.3, with our own scripts for the force constants", "known_error": "In our test of r²SCAN near 300 K on 44 crystals that are bonded in three dimensions, it lay typically 13% above single crystals' measured values and 50% above polycrystals', and one in ten was off by a factor of 2. None of those was a metal or a magnet, or held hydrogen."}, "notes": ["The crystal is taken as perfectly ordered, and any mixing of its elements on one kind of site, as in a solid solution, would usually lower the conductivity, and greatly if their masses differ widely.", "The conductivity is a mean over directions, for the perfect lattice as it is at 0 K, whether or not that survives to this temperature.", "The force constants were fitted to the forces in 40 randomly displaced supercells, with Born charges found by perturbation theory in our DFT code with PBEsol+U, on the crystal as relaxed in that, with a U of 2.8 eV on Cr.", "The strongest bonds set the cubic forces' share, which says little of a loosely held atom.", "The carriers' medians are weighted by the heat that each mode carries, and that of the free path needn't be the product of the other two. These medians follow whichever modes still carry the heat, so more scattering can raise them.", "Branches are counted from the lowest at each wavevector.", "The phonons' mesh has 405 wavevectors, and a listed mode's share of the heat is that of all its equivalent wavevectors together. The modes nearest Γ also stand for the longer waves that the mesh misses, so their shares, and those of the lowest frequencies, depend on the mesh.", "Tunnelling between branches is in the conductivity, and is left out of the shares of the heat and of the medians.", "The 4f levels of Tm, which scatter phonons and hold heat in a real crystal, are left out.", "The heat capacity and the diffusivity too are the vibrations' alone.", "Wavevectors q are in the reciprocal axes of the conventional cell.", "Our tests of these vibrations against measurement had no crystal with a partly filled 4f shell in the core.", "The values leave out spin–orbit coupling.", "The remaining notes are on the crystal's structure and ground state.", "Tm is calculated as trivalent, with its 4f electrons held in the core, so their moment and levels are left out. Its PAW file is pslibrary's, regenerated with an added f projector that was set by agreement with VASP.", "Tm's empty 4f level may really lie below the conduction band, and narrow the gap.", "In our tests on oxides, the gap in r²SCAN with a U missed measured ones by 0.5 eV on average, and was about as often too wide as too narrow.", "The ground state's values with spin–orbit coupling are our DFT code's without it, plus the changes that VASP finds in r²SCAN+U, since our DFT code can't add it with our PAW files that hold 4f electrons in the core.", "r²SCAN+U can choose the wrong magnetic order, or give one to a crystal that really has none."], "caution": "The crystal's structure or ground state is in some doubt; see the notes after the results.", "structure": {"cell": {"a": 5.102, "c": 9.535}, "sites": [["Tm", "2b", 0, 0, 0], ["Cr", "2c", "1/3", "2/3", 0.25], ["Te", "2d", "2/3", "1/3", 0.25], ["O", "12i", 0.009, 0.3621, 0.6384]], "relaxed_in": "r²SCAN+U (U = 1 eV on Cr)", "starting_structure": "a calculated one from the Materials Project"}, "values": {"conductivity_W_per_m_K": 6.2, "conductivity_by_axis_W_per_m_K": {"a": 6.5, "b": 6.5, "c": 5.5}, "isotopically_pure_conductivity_W_per_m_K": 6.2, "conductivity_in_100_nm_grains_W_per_m_K": 4.5, "conductivity_by_axis_within_one_100_nm_grain_W_per_m_K": {"a": 4.8, "b": 4.8, "c": 3.9}, "frequency_below_which_heat_is_carried_in_100_nm_grains_cm-1": {"50%": 86, "90%": 311}, "percent_of_heat_by_the_lowest_three_branches_in_100_nm_grains": 55, "lattice_thermal_diffusivity_mm2_per_s": 1.9, "isochoric_heat_capacity_MJ_per_m3_K": 3.17, "heat_carriers": {"median_free_path_nm": 30, "median_speed_km_per_s": 3.0, "median_lifetime_ps": 8.9, "percent_of_heat_capacity_that_carries_half_the_heat": 0.98}, "frequency_below_which_heat_is_carried_cm-1": {"50%": 70, "90%": 249}, "percent_of_heat_by_frequency_cm-1": {"0 to 50": 21, "50 to 100": 51, "100 to 150": 12, "150 to 200": 4, "200 to 250": 2, "250 to 300": 2, "300 to 350": 3, "over 350": 4}, "percent_of_heat_by_branch": {"1": 23, "2": 17, "3": 25, "4": 5, "5": 6, "6": 2, "7 to 54": 21}, "modes_that_carry_the_most_heat": [{"branch": 3, "at": "q = (1/9, 0, 0)", "equivalent_wavevectors": 6, "frequency_cm-1": 56, "speed_km_per_s": 6.4, "lifetime_ps": 21, "percent_of_heat": 7.8}, {"branch": 3, "at": "q = (1/9, 0, 1/5)", "equivalent_wavevectors": 12, "frequency_cm-1": 70, "speed_km_per_s": 6.0, "lifetime_ps": 10, "percent_of_heat": 5.6}, {"branch": 1, "at": "q = (1/9, 0, 1/5)", "equivalent_wavevectors": 12, "frequency_cm-1": 35, "speed_km_per_s": 3.1, "lifetime_ps": 37, "percent_of_heat": 5.5}, {"branch": 3, "at": "q = (0, 0, 1/5)", "equivalent_wavevectors": 2, "frequency_cm-1": 38, "speed_km_per_s": 5.4, "lifetime_ps": 50, "percent_of_heat": 4.0}, {"branch": 2, "at": "q = (1/9, 0, 1/5)", "equivalent_wavevectors": 12, "frequency_cm-1": 39, "speed_km_per_s": 3.7, "lifetime_ps": 16, "percent_of_heat": 3.2}, {"branch": 1, "at": "q = (1/9, 0, 0)", "equivalent_wavevectors": 6, "frequency_cm-1": 27, "speed_km_per_s": 3.1, "lifetime_ps": 33, "percent_of_heat": 3.0}, {"branch": 1, "at": "q = (1/9, 0, 2/5)", "equivalent_wavevectors": 12, "frequency_cm-1": 50, "speed_km_per_s": 2.8, "lifetime_ps": 23, "percent_of_heat": 2.1}, {"branch": 2, "at": "q = (1/9, 0, 0)", "equivalent_wavevectors": 6, "frequency_cm-1": 34, "speed_km_per_s": 4.0, "lifetime_ps": 13, "percent_of_heat": 1.9}], "heat_capacity_weighted_anharmonic_linewidth_percent_of_frequency": 1.7, "cubic_forces_at_classical_thermal_displacements_percent_of_harmonic": 19, "four_phonon_percent_of_heat_carrying_phonons_scattering": 7, "tunnelling_percent_of_conductivity": 6}, "ground_state": {"method": "r²SCAN+U", "program": "our DFT code", "energy_above_hull_meV_per_atom": 0, "magnetic_order_without_4f_moments": "antiferromagnetic"}, "notes_on_the_results": {"notes": ["The forces are those of the antiferromagnetic state that was calculated, at 0 K. Its spins then have less symmetry than the crystal, so the fit averages the force constants over their domains, and misses the harmonic forces by 0.9%. Heat that the spins carry is left out, and so is their scattering of phonons. That scattering would lower the lattice's part, above all where the spins are disordered. In our test at 300 K, MnF₂, MnO and MnTe, and NiO and Fe₂O₃ with a U, came out at 0.7 to 1.4 times their measured conductivities, but Cr₂O₃ at 3.4 times.", "The conductivity would be 8% higher without four-phonon scattering, and unchanged in the relaxation-time approximation.", "Our own correction for the longest sound waves, which phono3py's mesh samples poorly, gives 13% of the conductivity.", "The grains' walls are taken to scatter every phonon. The conductivity in grains includes 0.39 W/(m K) of tunnelling, which was calculated again with the walls' scattering added to the modes' widths. The values by axis within one grain include tunnelling.", "Tunnelling isn't calculated again for the mean values without four-phonon scattering and with one isotope of each element, but is held at 0.39 W/(m K).", "By the fitted force constants, the lowest optical mode at Γ is 109 cm⁻¹, moving the atoms mostly perpendicular to c, with 98% of its kinetic energy on Tm; and the lowest mode of the waves that double the cell, at M, is 61 cm⁻¹, moving the atoms mostly perpendicular to c, with 66% of its kinetic energy on Tm and 20% on Te. A mode can be low because its atoms are heavy, so these shares needn't show which atom is held most loosely.", "A separate calculation of its harmonic spectrum, by frozen waves, found no imaginary mode at its own wavevectors.", "The remaining notes are on the crystal's structure and ground state.", "Learned potentials relaxed some other structures of this formula and put them higher, and DFT didn't calculate them, so one may still be lower."]}, "run_times": {"this_property": ["Drawing of randomly displaced supercells: 3 s on 4 vCPUs (AMD EPYC).", "Our DFT code, r²SCAN+U single point, 44 runs (spin-polarised): from 27 s (108 atoms, 4 k-points) to 2.0 min (180 atoms, 4 k-points) on 16 vCPUs (AMD EPYC), summing to 45 min.", "Our DFT code, PBEsol+U single point (36 atoms, 24 k-points, spin-polarised): 53 s on 4 vCPUs (AMD EPYC).", "Our DFT code, PBEsol+U single point (36 atoms, 90 k-points, spin-polarised): 73 s on 16 vCPUs (AMD EPYC).", "Our DFT code, PBEsol+U relaxation (36 atoms, 24 k-points, spin-polarised, 5 steps): 2.0 min on 16 vCPUs (AMD EPYC).", "Our DFT code, PBEsol+U single point with band energies, 2 runs (36 atoms, 90 k-points, spin-polarised): 44 s (bands at 10 k-points) and 67 s (bands at 47 k-points) on 16 vCPUs (AMD EPYC).", "Our DFT code, PBEsol+U DFPT permittivity and Born charges with their ground state (36 atoms, 45 k-points, 96-point k-mesh for the field's response in a reduced basis, spin-polarised): 13 min on 16 vCPUs (AMD EPYC).", "phono3py and FourPhonon, phonon Boltzmann transport with three-phonon scattering and randomly sampled four-phonon processes, after a fit of force constants to given forces (18 atoms, 405 three-phonon q-points): 3.8 min on 16 vCPUs (AMD EPYC).", "Together these used 18 vCPU-hours."]}}